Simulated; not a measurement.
{"formula": "Zr3FeC", "space_group": "Cmcm", "property": "magnetic ground state among collinear orders", "method": {"name": "r²SCAN", "program": "dft", "known_error": "On metals of V to Ni other than oxides and halides in our tests, it told rightly whether a magnet has a net moment or is an antiferromagnet in 82 of 96, made strong magnets' net moments 14% too large on average, and gave moments to 13 of 22 that have no magnetic order. Its competing phases and elements may have used any of our builds. Put on one zero, their energies agreed within 0.13 meV per atom in nine of ten, but about one magnetic run in fifty ended in another state."}, "notes": ["The moments are spins alone, and a site's is that within a sphere whose radius is about 0.4 of its atom's shortest bond.", "A label such as Zr1 counts that element's sites, in the structure's order.", "r²SCAN puts the magnetic metals Cr, Fe and Co too low in energy beside many of their compounds, so one that has been made can seem unstable, most of all where that element is among its competing phases.", "Plain r²SCAN's moments in the antiferromagnetic metals that we tested were about right where the measured ones are large, but 1 to 2 μB too high where those are about 2 μB or less. Plain r²SCAN also gives moments, small or large, to many metals that have no magnetic order."], "caution": "Some of these results are doubtful; see the notes after them.", "values": {"magnetic_order": "antiferromagnetic", "kind_of_order_is_decided_in_this_method": true, "net_moment_μB_per_formula_unit": 0.0, "site_moments_μB": {"Zr1": [0.17, -0.17], "Zr2": [0.04, -0.04], "Fe": [2.56, -2.56]}, "list_of_orders": [{"order": "the ground state's order (spins opposed in none of the Fe–Fe pairs at 3.32 Å, all at 4.76 Å and none at 6.04 Å)", "energy_meV_per_magnetic_atom": -77}, {"order": "spins opposed in none of the Fe–Fe pairs at 3.32 Å, all at 4.76 Å and all at 6.04 Å", "energy_meV_per_magnetic_atom": -57}, {"order": "spins opposed in none of the Fe–Fe pairs at 3.32 Å, half at 4.76 Å and all at 6.04 Å", "energy_meV_per_magnetic_atom": -45}, {"order": "spins opposed in none of the Fe–Fe pairs at 3.32 Å, half at 4.76 Å and none at 6.04 Å", "energy_meV_per_magnetic_atom": -40}, {"order": "spins opposed in all of the Fe–Fe pairs at 3.32 Å, half at 4.76 Å and half at 6.04 Å", "energy_meV_per_magnetic_atom": -10.7}, {"order": "parallel spins", "energy_meV_per_magnetic_atom": 0}]}, "structure": {"cell": {"a": 3.334, "b": 11.626, "c": 8.889}, "sites": [["Zr", "4c", 0, 0.0597, 0.25], ["Zr", "8f", 0, 0.3697, 0.0577], ["Fe", "4c", 0, 0.7427, 0.25], ["C", "4a", 0, 0, 0]], "relaxed_in": "r²SCAN", "starting_structure": "a calculated one from the Open Quantum Materials Database"}, "ground_state": {"method": "r²SCAN", "program": "dft", "energy_above_hull_meV_per_atom": 115}, "notes_on_the_results": {"notes": ["By their coarse meshes of k-points, the list's energies can be several meV off.", "Spins are parallel out to 3.33 Å, and opposed in all of the Fe–Fe pairs at 4.75 Å and in none at 6.05 Å. The spins form alternating (001) layers, 4.4 Å apart.", "This is the lowest state found from 12 collinear starts. The list's distances and energies, per Fe, are from rougher runs with fewer k-points, on the structure relaxed from parallel spins. With the two compared states relaxed and with the full k-points, this state lies 80 meV per Fe below parallel spins. The list leaves out further states, from −22 up."]}}